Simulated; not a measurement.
{"formula": "RbGa3", "space_group": "I-4m2", "property": "orbital make-up of the electronic states", "method": {"name": "r²SCAN, with Löwdin's projections of the states", "program": "our DFT code", "known_error": "In our tests on 61 crystals, our DFT code and VASP agreed within 0.05 eV on a centre and 1 point on a share nine times in ten, but another choice of orbitals often changes a share by 10 to 60% of itself, and typically moves a centre by 0.1 eV, or by 0.3 for an early metal's d and 0.7 for a metal's p."}, "notes": ["Our DFT code projects the states on free atoms' orbitals, made orthogonal by Löwdin's method, and our own script averages over energy, so counts and shares are approximate.", "A shell's centre is the mean energy of the middle 80% of its filled states, over all its element's atoms, and its marks are the means around their 10% and 90% points. Its count includes its share of the bonds, so a formally empty shell has one too.", "Energies are from the valence-band top, and states are counted down to −17 eV. A shell may have gaps between its marks, so its centre is a mean and needn't be a level. Weight in a distant band can pull a mark far out, and the centre too.", "The shares of the highest filled and the lowest empty state are means over any states that are degenerate with them. Those within 0.3 eV can differ, since a flatter band nearby can outweigh that state.", "The rest of the states lies in shells that aren't named, such as most elements' outer s, or in no orbital, as between the atoms. Most metals' empty p shells aren't projected on, so their neighbours' counts and shares take in part of that weight.", "These states are calculated without spin–orbit coupling, which would split Rb 4p."], "caution": "The crystal's structure or ground state is in some doubt; see the notes after the results.", "structure": {"cell": {"a": 6.296, "c": 14.94}, "sites": [["Rb", "2a", 0, 0, 0], ["Rb", "4f", 0, 0.5, 0.1278], ["Ga", "2b", 0, 0, 0.5], ["Ga", "8i", 0.2071, 0, 0.2236], ["Ga", "8i", 0.3068, 0, 0.3911]], "relaxed_in": "r²SCAN", "starting_structure": "a calculated one from the Materials Project"}, "values": {"filled_shells": {"Rb 4p": {"electrons_per_atom": 6.0, "centre_eV": -12.73, "lower_mark_eV": -13.1, "upper_mark_eV": -12.5}, "Ga 4s": {"electrons_per_atom": 1.1, "centre_eV": -6.29, "lower_mark_eV": -9.8, "upper_mark_eV": -2.7}, "Ga 4p": {"electrons_per_atom": 2.2, "centre_eV": -3.08, "lower_mark_eV": -8.3, "upper_mark_eV": -0.7}}, "shares_within_0.3_eV_of_the_valence_band_top_percent": {"Ga 4p": 87, "Ga 4s": 10, "the rest": 4}, "shares_within_0.3_eV_of_the_conduction_band_bottom_percent": {"Ga 4p": 69, "Ga 4s": 20, "the rest": 11}, "shares_of_the_highest_filled_state_percent": {"Ga 4p": 94, "Ga 4s": 3, "the rest": 2}, "shares_of_the_lowest_empty_state_percent": {"Ga 4p": 81, "Ga 4s": 8, "the rest": 10}}, "ground_state": {"method": "r²SCAN", "program": "our DFT code", "energy_above_hull_meV_per_atom": 0, "magnetic_order": "none"}, "notes_on_the_results": {"notes": ["The highest energy at which Rb 4p holds most of the states is −12.41 eV, and the next band begins 1.80 eV above that.", "The remaining notes are on the crystal's structure and ground state.", "In r²SCAN, a gap as narrow as this crystal's is often half the real one, or less."]}, "run_times": {"this_property": ["Our DFT code, r²SCAN single point with density of states (12 atoms, 5×5×5 k-mesh, 10×10×10 k-mesh for the density of states): 35 s on 16 vCPUs (AMD EPYC)."]}}